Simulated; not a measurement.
{"material": "amorphous TiZrO₄ on InAlAs₂", "family": "amorphous insulators on silicon, germanium and other cubic channels", "design": {"channel": "InAlAs2", "host": "Ti", "guest": "Zr", "share": 0.5, "nitrogen": 0}, "what": "one cell of amorphous TiZrO₄", "formula": "Ti17Zr17O68", "method": "Quenched from the melt with the learned potential PET-MAD, which also gave the vibrations, and relaxed with its cell in r²SCAN (our DFT code). The gap with vibrations is from one snapshot, so its difference from the gap at rest is noisy. A gap is at Γ. It passes over one filled level for every 20 anions, and up to as many empty ones that are spread over fewer than ten atoms. The optical permittivity is from r²SCAN in VASP.", "check_against_measurements": {"summary": "This method failed its check, against internal photoemission from one group on 12 channels and photoemission from seven groups on silicon. Between channels, a change in the insulator's conduction edge over the channel's valence edge was 0.68 eV off (root mean square), where 0.5 was allowed and predicting no change gives 0.70. A change of insulator was 0.69 eV off for electrons, against 0.64, and 0.87 for holes, against 0.92. Without silica, both were about twice as far off as predicting no change. Against internal photoemission, the conduction edges of insulators other than silica lay 0.5 eV too low on silicon, on average, and 0.5 eV too high on germanium. Barriers for holes were 0.7 eV too high on average, and Al₂O₃'s and HfO₂'s on silicon 0.9 to 2.3 eV too high. Nine of the alloy channels weren't compared, SiGe among them. The channel's gap, which the barrier for electrons subtracts, is unchecked, as are the density, the permittivity and the bonds.", "properties": {}}, "caveats": ["By our own rule, a cell is partly crystallised if its cations' strongest Bragg peak is over half a perfect crystal's. Glassy ones have 0.15 to 0.4 of it, and some lie between.", "The hybrid's gaps of these glasses can miss those of real films by about 2 eV either way. Silica's is 9.9 eV against a measured 8.9 (Afanas'ev and Stesmans, 2000)."], "quench_ps": 13.8, "partly_crystallised": false, "density_g_cm3": 4.255, "optical_permittivity_zz": 4.54, "gap_ev": {"r2scan": 3.559, "hse06": 4.616, "dielectric_dependent_pbe0": 5.097, "dielectric_dependent_pbe0_with_vibrations": 4.943}, "cations": {"Ti": {"anions_around": 5.294, "median_bond_angstrom": 1.917}, "Zr": {"anions_around": 6.353, "median_bond_angstrom": 2.122}}, "largest_force_left_ev_angstrom": 0.075, "structure_from_learned_potential": {"lattice_angstrom": [[11.179, 0.0, 0.0], [0.0, 11.179, 0.0], [0.0, 0.0, 11.179]], "sites_fractional": [["Ti", 0.713, 0.8611, 0.6205], ["Ti", 0.8228, 0.4779, 0.3061], ["O", 0.1656, 0.4506, 0.3068], ["O", 0.5557, 0.3767, 0.003], ["Zr", 0.9462, 0.3272, 0.6791], ["O", 0.7566, 0.0194, 0.6865], ["O", 0.1788, 0.838, 0.0137], ["Zr", 0.808, 0.1685, 0.2686], ["O", 0.4203, 0.6533, 0.9759], ["O", 0.3262, 0.8435, 0.8346], ["Ti", 0.2096, 0.3619, 0.8656], ["O", 0.7923, 0.9832, 0.2167], ["O", 0.8018, 0.3686, 0.004], ["Zr", 0.5798, 0.6172, 0.6473], ["Zr", 0.9153, 0.0431, 0.8038], ["Ti", 0.5302, 0.1559, 0.271], ["O", 0.2588, 0.2417, 0.7722], ["O", 0.6407, 0.7418, 0.5097], ["O", 0.7091, 0.5077, 0.5808], ["O", 0.392, 0.4412, 0.3671], ["Ti", 0.2616, 0.3156, 0.341], ["O", 0.2094, 0.853, 0.6119], ["O", 0.4276, 0.8496, 0.096], ["O", 0.506, 0.0011, 0.2944], ["O", 0.2373, 0.67, 0.1879], ["O", 0.8564, 0.0736, 0.4165], ["O", 0.2392, 0.0764, 0.0449], ["O", 0.2615, 0.0821, 0.4718], ["Ti", 0.1027, 0.5738, 0.6896], ["O", 0.4871, 0.0462, 0.9168], ["Zr", 0.0706, 0.5913, 0.2612], ["Zr", 0.5465, 0.0632, 0.752], ["O", 0.0197, 0.7069, 0.1095], ["Zr", 0.8549, 0.6383, 0.5603], ["Zr", 0.5393, 0.8553, 0.3945], ["O", 0.4872, 0.7178, 0.2879], ["O", 0.7805, 0.0709, 0.9477], ["O", 0.1493, 0.6752, 0.8194], ["O", 0.3957, 0.238, 0.266], ["Zr", 0.1098, 0.1753, 0.1053], ["Zr", 0.0211, 0.7853, 0.9264], ["O", 0.7442, 0.7136, 0.6993], ["O", 0.4882, 0.4303, 0.6469], ["O", 0.0164, 0.9474, 0.1957], ["Zr", 0.2321, 0.9213, 0.4289], ["O", 0.3085, 0.4925, 0.8548], ["O", 0.0305, 0.7005, 0.6055], ["O", 0.6127, 0.5502, 0.8357], ["O", 0.8664, 0.3286, 0.3199], ["O", 0.6524, 0.1887, 0.3818], ["Ti", 0.3906, 0.7001, 0.1436], ["O", 0.0674, 0.0335, 0.6843], ["Ti", 0.8427, 0.6893, 0.1135], ["Zr", 0.6489, 0.3376, 0.6676], ["O", 0.8182, 0.7515, 0.2581], ["O", 0.4712, 0.5923, 0.4927], ["Zr", 0.3467, 0.954, 0.9817], ["O", 0.9542, 0.8569, 0.7665], ["O", 0.7018, 0.5975, 0.05], ["Ti", 0.3221, 0.6564, 0.842], ["O", 0.9474, 0.5097, 0.6436], ["O", 0.4724, 0.5461, 0.1593], ["O", 0.6611, 0.4991, 0.3215], ["O", 0.6596, 0.9613, 0.4866], ["O", 0.0715, 0.76, 0.3297], ["O", 0.2588, 0.9067, 0.255], ["O", 0.5557, 0.8829, 0.6989], ["Ti", 0.5486, 0.5329, 0.0033], ["Zr", 0.9108, 0.8963, 0.3428], ["Ti", 0.0419, 0.8743, 0.6173], ["O", 0.0642, 0.256, 0.5721], ["O", 0.399, 0.858, 0.4965], ["O", 0.9578, 0.2105, 0.8114], ["O", 0.923, 0.157, 0.1243], ["O", 0.0011, 0.9866, 0.9551], ["O", 0.6195, 0.2276, 0.815], ["O", 0.7975, 0.2549, 0.5842], ["O", 0.6503, 0.1842, 0.1538], ["O", 0.1524, 0.318, 0.0116], ["O", 0.8637, 0.8302, 0.5266], ["Ti", 0.3715, 0.8671, 0.6768], ["Ti", 0.7226, 0.1166, 0.5214], ["Ti", 0.3652, 0.4608, 0.5394], ["Zr", 0.7892, 0.5147, 0.898], ["O", 0.789, 0.389, 0.7709], ["O", 0.9083, 0.5309, 0.1768], ["O", 0.8481, 0.8302, 0.0228], ["O", 0.0836, 0.4259, 0.7829], ["O", 0.5807, 0.1748, 0.6008], ["O", 0.2301, 0.5372, 0.5989], ["Ti", 0.8702, 0.995, 0.0675], ["Ti", 0.5091, 0.5504, 0.3291], ["O", 0.2866, 0.3119, 0.5086], ["O", 0.3756, 0.0306, 0.6896], ["Ti", 0.139, 0.8331, 0.1762], ["O", 0.4108, 0.682, 0.7086], ["Zr", 0.6864, 0.2441, 0.9833], ["Zr", 0.1994, 0.1593, 0.6214], ["O", 0.0517, 0.9415, 0.4637], ["O", 0.1546, 0.2146, 0.2681], ["O", 0.9172, 0.6313, 0.9175], ["O", 0.9219, 0.567, 0.4026]]}, "structure_after_r2scan": {"lattice_angstrom": [[10.57, 0.012, 0.136], [0.012, 11.864, -0.107], [0.136, -0.107, 10.747]], "sites_fractional": [["Ti", 0.7029, 0.8431, 0.5926], ["Ti", 0.7909, 0.489, 0.3664], ["O", 0.1338, 0.4378, 0.2636], ["O", 0.6237, 0.4233, 0.0021], ["Zr", 0.9356, 0.3333, 0.7132], ["O", 0.7945, 0.0201, 0.6716], ["O", 0.1589, 0.8276, 0.0107], ["Zr", 0.8193, 0.1904, 0.2785], ["O", 0.3992, 0.6785, 0.978], ["O", 0.3334, 0.8703, 0.8402], ["Ti", 0.2361, 0.3474, 0.8681], ["O", 0.7878, 0.0097, 0.2104], ["O", 0.8653, 0.413, 0.9999], ["Zr", 0.5778, 0.607, 0.6391], ["Zr", 0.9536, 0.0586, 0.7827], ["Ti", 0.5285, 0.1654, 0.2631], ["O", 0.302, 0.263, 0.7438], ["O", 0.6117, 0.7524, 0.4977], ["O", 0.7322, 0.5335, 0.5348], ["O", 0.3539, 0.4385, 0.3659], ["Ti", 0.228, 0.3129, 0.3248], ["O", 0.2378, 0.844, 0.5823], ["O", 0.4769, 0.8287, 0.136], ["O", 0.501, 0.0172, 0.2629], ["O", 0.1978, 0.6756, 0.2007], ["O", 0.8818, 0.0911, 0.42], ["O", 0.2714, 0.0626, 0.078], ["O", 0.2543, 0.0953, 0.445], ["Ti", 0.1057, 0.5523, 0.715], ["O", 0.5077, 0.0113, 0.9472], ["Zr", 0.0392, 0.5772, 0.2394], ["Zr", 0.6243, 0.0494, 0.8122], ["O", 0.9768, 0.6423, 0.0583], ["Zr", 0.8846, 0.6372, 0.5889], ["Zr", 0.5587, 0.8585, 0.3257], ["O", 0.4496, 0.7055, 0.3162], ["O", 0.7783, 0.0253, 0.9203], ["O", 0.1667, 0.6587, 0.839], ["O", 0.381, 0.2425, 0.2639], ["Zr", 0.1099, 0.1425, 0.0958], ["Zr", 0.0072, 0.749, 0.9076], ["O", 0.7295, 0.7116, 0.6891], ["O", 0.5034, 0.4041, 0.6295], ["O", 0.0232, 0.976, 0.192], ["Zr", 0.2567, 0.9379, 0.4123], ["O", 0.3623, 0.4414, 0.9218], ["O", 0.0669, 0.6893, 0.6206], ["O", 0.5824, 0.5634, 0.8273], ["O", 0.8482, 0.3493, 0.3375], ["O", 0.6483, 0.1755, 0.3916], ["Ti", 0.3715, 0.7013, 0.1623], ["O", 0.0975, 0.0071, 0.6582], ["Ti", 0.8167, 0.7084, 0.1424], ["Zr", 0.6307, 0.3007, 0.6988], ["O", 0.7337, 0.7987, 0.2661], ["O", 0.4517, 0.5692, 0.5037], ["Zr", 0.368, 0.9334, 0.0256], ["O", 0.9758, 0.8643, 0.7719], ["O", 0.7079, 0.6588, 0.0292], ["Ti", 0.3299, 0.7193, 0.8352], ["O", 0.98, 0.4807, 0.6214], ["O", 0.4409, 0.5546, 0.1522], ["O", 0.6234, 0.4771, 0.3199], ["O", 0.6999, 0.9504, 0.4514], ["O", 0.9718, 0.7669, 0.2603], ["O", 0.2635, 0.8798, 0.2327], ["O", 0.5743, 0.9092, 0.7002], ["Ti", 0.4946, 0.5183, 0.9771], ["Zr", 0.8829, 0.9137, 0.3504], ["Ti", 0.0614, 0.8558, 0.6056], ["O", 0.0455, 0.2002, 0.6802], ["O", 0.4353, 0.9048, 0.4751], ["O", 0.8793, 0.2179, 0.8473], ["O", 0.8987, 0.1803, 0.1021], ["O", 0.0216, 0.0394, 0.9556], ["O", 0.6226, 0.2215, 0.8642], ["O", 0.7935, 0.2531, 0.5976], ["O", 0.6602, 0.2171, 0.156], ["O", 0.1716, 0.2663, 0.9903], ["O", 0.878, 0.8122, 0.5288], ["Ti", 0.3983, 0.8959, 0.6531], ["Ti", 0.7365, 0.1064, 0.5329], ["Ti", 0.357, 0.4318, 0.5442], ["Zr", 0.7768, 0.5335, 0.9146], ["O", 0.7635, 0.4084, 0.7717], ["O", 0.8337, 0.5661, 0.219], ["O", 0.8833, 0.8389, 0.035], ["O", 0.0884, 0.417, 0.813], ["O", 0.5911, 0.14, 0.6402], ["O", 0.2583, 0.5118, 0.6536], ["Ti", 0.8732, 0.9952, 0.0593], ["Ti", 0.4752, 0.5433, 0.33], ["O", 0.2393, 0.3094, 0.5032], ["O", 0.353, 0.0363, 0.6793], ["Ti", 0.109, 0.8352, 0.172], ["O", 0.429, 0.7149, 0.6971], ["Zr", 0.76, 0.2764, 0.994], ["Zr", 0.2222, 0.1522, 0.619], ["O", 0.0656, 0.9066, 0.4348], ["O", 0.1111, 0.2139, 0.2658], ["O", 0.9185, 0.6171, 0.8072], ["O", 0.943, 0.5796, 0.412]]}, "run_times": ["r²SCAN and HSE06 on the channel's crystal in our DFT code (8 atoms): 322 s on 16 vCPUs (Intel Xeon).", "melt, quench and vibrations of the glass with PET-MAD, 6 runs (102 atoms): 2,194 to 2,391 s each on 4 vCPUs (AMD EPYC).", "r²SCAN relaxation of the glass in our DFT code, 6 runs (102 atoms): 197 to 499 s each on 16 vCPUs (AMD EPYC, Intel Xeon).", "levels of the glass in our DFT code, once with HSE06 and twice with dielectric-dependent PBE0, 6 runs (102 atoms): 235 to 351 s each on 16 vCPUs (AMD EPYC, Intel Xeon).", "melt and quench of the insulator on the channel with PET-MAD, 10 runs (238 atoms): 1,119 to 3,636 s each on 16 vCPUs (AMD EPYC).", "r²SCAN relaxation of the stack in our DFT code, 10 runs (238 atoms): 207 to 427 s each on 16 vCPUs (AMD EPYC, Intel Xeon)."]}